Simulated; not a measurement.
{"formula": "La4GeSe3", "space_group": "I4/mmm", "property": "orbital make-up of the electronic states", "method": {"name": "r²SCAN+rVV10, with Löwdin's projections of the states", "program": "our DFT code", "known_error": "In our tests on 61 crystals, our DFT code and VASP agreed within 0.05 eV on a centre and 1 point on a share nine times in ten, but another choice of orbitals often changes a share by 10 to 60% of itself, and typically moves a centre by 0.1 eV, or by 0.3 for an early metal's d and 0.7 for a metal's p."}, "notes": ["Our DFT code projects the states on free atoms' orbitals, made orthogonal by Löwdin's method, and our own script averages over energy, so counts and shares are approximate.", "A shell's centre is the mean energy of the middle 80% of its filled states, over all its element's atoms, and its marks are the means around their 10% and 90% points. Its count includes its share of the bonds, so a formally empty shell has one too.", "Energies are from the Fermi level, and states are counted down to −12 eV, or −17 for La 5d, Ge 4s, Ge 4p and Se 4p. A shell may have gaps between its marks, so its centre is a mean and needn't be a level. Weight in a distant band can pull a mark far out, and the centre too.", "Densities of states are of both spins, and are converged to about 5%, except beside narrow peaks and in dips. Those at the Fermi level are averaged over about 0.1 eV, so beside a steep edge they take in its tail.", "The rest of the states lies in shells that aren't named, such as most elements' outer s, or in no orbital, as between the atoms. Most metals' empty p shells aren't projected on, so their neighbours' counts and shares take in part of that weight.", "The d shell of La is wide enough to take in part of the neighbours' states, so its weight in the filled states and at the Fermi level can be too high.", "The f shell of La is empty in the free atom, so its count is mixed in from other states, and its weight in the filled states and at the Fermi level depends much on the projection.", "These states are calculated without spin–orbit coupling, which would split Se 4p."], "structure": {"cell": {"a": 6.123, "c": 12.289}, "sites": [["La", "4c", 0, 0.5, 0], ["La", "4e", 0, 0, 0.2456], ["Ge", "2a", 0, 0, 0], ["Se", "2b", 0, 0, 0.5], ["Se", "4d", 0, 0.5, 0.25]], "relaxed_in": "r²SCAN+rVV10", "starting_structure": "a calculated one from the Alexandria database"}, "values": {"filled_shells": {"La 5d": {"electrons_per_atom": 2.0, "centre_eV": null, "lower_mark_eV": null, "upper_mark_eV": -0.5}, "La 4f": {"electrons_per_atom": 0.2, "centre_eV": -2.24, "lower_mark_eV": -4.5, "upper_mark_eV": -0.2}, "Ge 4s": {"electrons_per_atom": 1.3, "centre_eV": -7.84, "lower_mark_eV": -8.2, "upper_mark_eV": -7.1}, "Ge 4p": {"electrons_per_atom": 3.0, "centre_eV": -1.64, "lower_mark_eV": -2.3, "upper_mark_eV": -1.0}, "Se 4p": {"electrons_per_atom": 4.5, "centre_eV": -4.24, "lower_mark_eV": -5.0, "upper_mark_eV": -3.6}}, "states_at_the_fermi_level_per_eV_per_atom": 0.39, "mean_states_per_eV_per_atom_in_ranges_from_the_fermi_level": {"−1.5 to 0 eV": 0.35, "−0.3 to 0 eV": 0.36, "0 to 0.3 eV": 0.47, "0 to 1.5 eV": 0.88}, "shares_at_the_fermi_level_percent": {"La 5d": 70, "La 4f": 15, "Ge 4p": 6, "Se 4p": 5, "the rest": 4}, "states_at_the_fermi_level_per_eV_per_atom_of_its_element": {"La 5d": 0.55, "La 4f": 0.11, "Ge 4s": 0.003, "Ge 4p": 0.2, "Se 4p": 0.047}}, "ground_state": {"method": "r²SCAN+rVV10", "program": "our DFT code", "energy_above_hull_meV_per_atom": 0, "magnetic_order": "none"}, "notes_on_the_results": {"notes": ["Part of La 5d lies far down, among the s bands, which pull its lower mark down to −8.4 eV, and can pull its centre too, which comes out at −3.00 eV, so neither is given as a value.", "Within 1.5 eV of the Fermi level the density of states, per eV and atom and averaged over about 0.1 eV, is highest (2.83) at the upper end of that range. Within 1.5 eV of the Fermi level it is lowest (0.15) at −0.95 eV."]}, "run_times": {"this_property": ["Our DFT code, r²SCAN+rVV10 single point with density of states (8 atoms, 7×7×7 k-mesh, 12×12×12 k-mesh for the density of states): 22 s on 16 vCPUs (AMD EPYC)."]}}